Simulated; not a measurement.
{"formula": "EuRu(PO4)2", "space_group": "C2/m", "property": "Mössbauer parameters", "of": {"nucleus": "99Ru"}, "method": {"name": "r²SCAN", "program": "dft", "known_error": "In our tests its isomer shifts missed 11 measured ones by 0.06 mm/s on average, of a range of 1.9."}, "notes": ["The parameters are for atoms at rest. Velocities are for the γ ray of 89.4 keV. The coupling is eQVzz, for the excited level's tabulated quadrupole moment Q of +231 mb (Stone, IAEA, INDC(NDS)-0833, 2021).", "The hyperfine field rests on the calculated magnetic order, leaves out its orbital and dipolar parts, which can be as large, and isn't given as a value. In our tests on two oxides, with parallel spins, it was 0.9 and 2.9 times the measured one.", "The isomer shift is against Ru metal, from the density at the nucleus by a straight line that is fitted to the measured shifts of 11 sites. Four of those are complex ions, which we calculated in salts of our own choice. We haven't compared this nucleus's calculated couplings with measured ones.", "Spin–orbit coupling is left out, which can move the gradients at and beside Eu. In our tests it moved some heavy elements' by next to nothing, and Bi's in Bi₂Se₃ by over half.", "The gradients are those of the magnetic state, whose order, uneven filling of the orbitals or slight distortion can give a site a gradient or an asymmetry that the structure's symmetry forbids.", "The gradient at Ru depends on how its open d shell is filled, which spin–orbit coupling, left out here, can change. In our tests on four salts of Fe with nearly degenerate d orbitals, the splittings were mostly 1.6 to 3 times too large.", "The remaining notes are on the crystal's structure and ground state.", "r²SCAN can make the volume of a compound of divalent Eu 5% too small. It also binds trivalent Eu too weakly, by about 0.6 eV for each Eu atom beyond its usual error, in our test against measurement.", "r²SCAN can give a metal moments that are too large, or that the real one lacks, and can choose the wrong order."], "caution": "The crystal's structure or ground state is in some doubt; see the notes after the results.", "structure": {"cell": {"a": 7.911, "b": 5.251, "c": 7.205, "beta": 93.65}, "sites": [["Eu", "2a", 0, 0, 0], ["Ru", "2c", 0, 0, 0.5], ["P", "4i", 0.3686, 0, 0.7196], ["O", "4i", 0.2456, 0, 0.5473], ["O", "4i", 0.2956, 0, 0.9093], ["O", "8j", 0.0195, 0.2564, 0.2893]], "relaxed_in": "r²SCAN", "starting_structure": "a calculated one from the Open Quantum Materials Database"}, "values": {"sites": {"Ru": {"isomer_shift_mm_per_s": -0.5, "quadrupole_coupling_mm_per_s": -1.06, "Vzz_1e21_V_per_m2": -13.6, "asymmetry": 0.07, "Vzz_axis": "at 72° to its shortest bond (to O)", "contact_hyperfine_field_T": null}}}, "ground_state": {"method": "r²SCAN", "program": "dft", "energy_above_hull_meV_per_atom": 12, "magnetic_order": "antiferromagnetic", "kind_of_order_is_decided_in_this_method": false}, "notes_on_the_results": {"notes": ["At Ru the calculation gives a contact hyperfine field of size 27.2 T.", "By Löwdin's projections, Ru's d orbitals hold 6.24 electrons, and dxy + dx²−y² − (dxz + dyz)/2 − dz² is −0.42, with z along the axis of Vzz. These counts move charge from anions to cations, so they compare only between sites with like neighbours, and to about 0.03 electron. A positive imbalance makes Vzz more positive, but uneven p orbitals, which aren't counted, often outweigh it.", "The remaining notes are on the crystal's structure and ground state.", "Its Eu has a moment of about 6 μB, which marks it as trivalent, or nearly so. The real trivalent ion has no moment in its ground state, since its orbital moment, which is left out here, cancels its spin. r²SCAN also puts its one empty majority-spin 4f level at or just above the Fermi level, which closes any real gap or makes it far too narrow.", "The magnetic order is undecided, since the lowest states are too close to rank with confidence.", "The ground state's Fermi level lies about 0.1 eV below a gap of about 0.3 eV, with 2 holes between them for every 24 atoms. r²SCAN puts europium's filled 4f states too high, which often closes a gap. In that functional the crystal's electrons nearly fill whole bands, so the real one may well be a semiconductor.", "The ground state leaves out spin–orbit coupling, which is strong on Ru, and can change or remove the moments, and with them the order and any gap."]}, "run_times": {"this_property": ["r²SCAN single point with electric field gradients, 2 runs (24 atoms, spin-polarised): 2.7 min (363 k-points) and 6.4 min (648 k-points) on 16 vCPUs (Intel Xeon).", "r²SCAN single point (24 atoms, 363 k-points, spin-polarised): 5.5 min on 16 vCPUs (Intel Xeon).", "Together these used 3.9 vCPU-hours."]}}